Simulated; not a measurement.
{"property": "formation energy and charge levels of a defect in a 2D semiconductor or insulator", "host": "monolayer MoS₂ (2H) under 2% biaxial compression", "formula": "MoS2", "defect": "Co on a site of Mo", "symbol": "Co_Mo", "series": ["Atoms on a site of Mo, in monolayer MoS₂ under 2% biaxial compression, with what is put in changing", "Co_Mo in monolayer MoS₂, with the biaxial strain changing"], "method": "Plane-wave PAW DFT in our DFT code, on a free-standing monolayer that repeats only in its plane, with no symmetry and no vibrations. r²SCAN+rVV10 made 91 rough relaxations in a cell of 48 sites at one k-point, from different sites, remade bonds, random moves and net spins, and from the lowest neutral shapes among 120 relaxations in a learned potential. The search had no starts from the learned potential PET-MAD. In 3,051 other cases its starts gave a neutral form over 0.1 eV (4% of a typical gap) below the other first starts' in 1.0%, and such a form of another defect in 2.4%. That test covered only neutral states. r²SCAN+rVV10 relaxed the lowest few at each charge in the main cell of 108 sites at Γ, and HSE06, which has no dispersion here, relaxed the lowest few of those, and each charge's shape at the next. r²SCAN+rVV10 also tried HSE06's lowest. rev-vdW-DF2 relaxed only r²SCAN+rVV10's lowest, or failing that HSE06's. Each of these three functionals has its own lattice, which is strained and held. Forces were brought under 0.025 eV/Å. The charges from −2 to +2 were tried. The screened hybrid is a single point on HSE06's structure. It is r²SCAN with a share of exact exchange that follows the sheet's calculated screening, from 6% at short range to 100% at long range. Spin–orbit coupling is only in the values that name it, which are single points with any moment along the normal. Each listed charge's lowest state in the main cell was tested by our DFT code's search for lower electronic states. A charged cell is corrected to a lone defect by our own form of the dielectric-slab correction (after Komsa and others, Phys. Rev. X 4, 031044), with r²SCAN+rVV10's static polarisabilities and the far atoms' potentials.", "lab_check_and_known_error": "This kind missed its lab check for levels, sites and ionisation energies, and passed it for the type of doping. The levels were measured by tunnelling in Mo and W dichalcogenides on substrates, while these sheets are free, and are themselves uncertain by 0.1 to 0.35 eV. With spin–orbit shifts added, HSE06's one-electron levels missed 21 measured depths by 0.30 eV on average (14% of the gap, against a mark of 10%), mostly by being shallower, and ordered 87% of clearly different pairs rightly. Its charge transition levels missed 12 by 0.29 eV (15%), the screened hybrid's by 0.27 (14%), and both ordered only 55% rightly. HSE06 had the measured type of doping in 24 of 26 cases, and the site, shape or spin in 10 of 14, some of them measured on thicker crystals, and two hosts' ionisation energies missed by 3% on average. Before doubtful measurements were set aside those were 25 of 29, 10 of 15 and, for three hosts, 6%. No formation energy was checked against a measurement. In r²SCAN+rVV10, and mostly in Mo and W dichalcogenides, a cell about twice as large moved formation energies and levels by 0.02 eV on average (under 1% of the mean energy or gap), though a shallow carrier's can move by 0.2. In that functional VASP repeated 49 formation energies to 0.02 eV on average (0.7% of their mean size), and 99 levels to under 0.01 eV (0.3% of the gap). In 59 cases from across this kind, a search with three times the starts found an HSE06 state that was over 0.1 eV lower (4% of a typical gap) at 10 of 195 charges, by up to 0.85 eV, though at none in a Mo or W dichalcogenide.", "definitions": "A defect counts as named while its guests stay near their sites and no other atom leaves its own by most of a bond. Other defects of the same atoms, such as swaps, weren't searched in full. Charge transition levels are thermodynamic, between the lowest shapes and spins found at each charge, and include the weakly screened energy of charging a sheet in vacuum. Of the band gaps, only the screened hybrid's and G₀W₀'s have that energy too, so a level just beyond another method's edge (a negative depth) can be inside a free sheet's gap. The screened hybrid's depths can be a few tenths of an eV too large, as its gap is mostly wider than G₀W₀'s and lacks spin–orbit coupling. A substrate or a dielectric would narrow the gap, and make donors and acceptors shallower. A carrier spreads over the cell if its mean weight on the outer half of the atoms is over 60% of that on all. A charge that is only such a carrier isn't counted, and a method that doesn't hold a charge has no value for its levels. A defect that is positive at mid-gap acts as a donor, and one that is negative as an acceptor, while a neutral one may still be a deep trap. There two charges are given where a level lies within 0.1 eV, and a neutral defect's spread carrier counts as given up. The screening length is 2π times the in-plane polarisability. One-electron levels are Kohn–Sham eigenvalues above that method's valence band, aligned by the far atoms with no charge correction. They're among the ten bands on either side of the last filled one, less those that spread over the cell. Without spin or spin–orbit coupling each holds two electrons. HSE06's solid reservoirs have r²SCAN+rVV10's cells, which are scaled to its own minimum unless they hold layers, chains or molecules. In a limit that is rich in one of the host's elements, the monolayer sets the other's, and no further compound is considered. A method in which the monolayer is unstable against its elements has no such limits. Heights count from the bent sheet, and nearest atoms are in Å from the defect's middle, with z along the normal. Moments are Hirshfeld's. A small v is a vacancy.", "notes": ["The functionals differ over magnetic metals, and HSE06 suits them least, so formation energies from metallic Co are less sure, though the levels don't rest on that. In HSE06, r²SCAN+rVV10 and rev-vdW-DF2 that metal has 2.0, 1.7 and 1.6 μB, and a cohesion of 3.2, 4.9 and 5.2 eV an atom.", "Co_Mo(+1) has its Co 0.23 Å from the site in r²SCAN+rVV10, from which rev-vdW-DF2 starts, against HSE06's 0.01.", "The charge -3 wasn't tried, and may be stable too.", "In HSE06 the charge -2 is stable over less than 0.15 eV, which is within the method's error."], "host_values": {"lattice_constants_Å": {"HSE06": [3.087], "r²SCAN+rVV10": [3.109], "rev-vdW-DF2": [3.107]}, "bonds_in_HSE06_Å": {"Mo–S": [2.37]}, "band_gap_eV": {"HSE06": 2.5, "screened hybrid": 3.01, "r²SCAN+rVV10": 2.03, "rev-vdW-DF2": 1.81, "r²SCAN+rVV10 with spin–orbit coupling": 1.92}, "valence_band_from_the_vacuum_eV": {"HSE06": -6.28, "screened hybrid": -6.58, "r²SCAN+rVV10": -6.1, "rev-vdW-DF2": -6.07, "r²SCAN+rVV10 with spin–orbit coupling": -6.03}, "static_screening_length_in_r²SCAN+rVV10_Å": 41.1, "formation_energy_eV_per_formula_unit": {"HSE06": -2.88, "r²SCAN+rVV10": -2.73, "rev-vdW-DF2": -2.64}}, "formation_energy_when_neutral_eV": {"from hcp Co and bcc Mo": {"HSE06": 4.59, "r²SCAN+rVV10": 4.22, "rev-vdW-DF2": 4.02}, "on the two limits": "They are lower bounds, since a guest's own compounds with the host's elements may form first, which can raise them by several eV.", "Mo-rich, with Co from hcp Co": {"HSE06": 4.59, "r²SCAN+rVV10": 4.22, "rev-vdW-DF2": 4.02}, "S-rich, with Co from hcp Co": {"HSE06": 1.71, "r²SCAN+rVV10": 1.48, "rev-vdW-DF2": 1.38}}, "charge_with_the_Fermi_level_at_mid_gap": {"HSE06": "0", "screened hybrid": "0", "r²SCAN+rVV10": "0", "rev-vdW-DF2": "0"}, "charges_stable_within_the_gap": {"HSE06": [1, 0, -1, -2], "screened hybrid": [1, 0, -1, -2]}, "charge_transition_levels": [{"transition": "(+2/+1)", "from_the_vacuum_eV": {"HSE06": -6.82, "screened hybrid": -6.65, "r²SCAN+rVV10": -6.67, "rev-vdW-DF2": -6.59, "r²SCAN+rVV10 with spin–orbit coupling": -6.66}, "above_the_valence_band_eV": {"HSE06": -0.54, "screened hybrid": -0.07, "r²SCAN+rVV10": -0.56, "rev-vdW-DF2": -0.52, "r²SCAN+rVV10 with spin–orbit coupling": -0.63}, "below_the_conduction_band_eV": {"HSE06": 3.04, "screened hybrid": 3.09, "r²SCAN+rVV10": 2.59, "rev-vdW-DF2": 2.33, "r²SCAN+rVV10 with spin–orbit coupling": 2.56}}, {"transition": "(+1/0)", "from_the_vacuum_eV": {"HSE06": -5.84, "screened hybrid": -5.8, "r²SCAN+rVV10": -5.77, "rev-vdW-DF2": -5.71, "r²SCAN+rVV10 with spin–orbit coupling": -5.77}, "above_the_valence_band_eV": {"HSE06": 0.44, "screened hybrid": 0.78, "r²SCAN+rVV10": 0.33, "rev-vdW-DF2": 0.35, "r²SCAN+rVV10 with spin–orbit coupling": 0.26}, "below_the_conduction_band_eV": {"HSE06": 2.06, "screened hybrid": 2.24, "r²SCAN+rVV10": 1.69, "rev-vdW-DF2": 1.46, "r²SCAN+rVV10 with spin–orbit coupling": 1.66}}, {"transition": "(0/-1)", "from_the_vacuum_eV": {"HSE06": -4.87, "screened hybrid": -4.83, "r²SCAN+rVV10": -4.73, "rev-vdW-DF2": -4.55, "r²SCAN+rVV10 with spin–orbit coupling": -4.73}, "above_the_valence_band_eV": {"HSE06": 1.42, "screened hybrid": 1.74, "r²SCAN+rVV10": 1.37, "rev-vdW-DF2": 1.51, "r²SCAN+rVV10 with spin–orbit coupling": 1.3}, "below_the_conduction_band_eV": {"HSE06": 1.08, "screened hybrid": 1.27, "r²SCAN+rVV10": 0.66, "rev-vdW-DF2": 0.3, "r²SCAN+rVV10 with spin–orbit coupling": 0.62}}, {"transition": "(-1/-2)", "from_the_vacuum_eV": {"HSE06": -3.9, "screened hybrid": -3.89, "r²SCAN+rVV10": -3.88, "rev-vdW-DF2": -3.81, "r²SCAN+rVV10 with spin–orbit coupling": -3.88}, "above_the_valence_band_eV": {"HSE06": 2.39, "screened hybrid": 2.69, "r²SCAN+rVV10": 2.22, "rev-vdW-DF2": 2.25, "r²SCAN+rVV10 with spin–orbit coupling": 2.15}, "below_the_conduction_band_eV": {"HSE06": 0.11, "screened hybrid": 0.32, "r²SCAN+rVV10": -0.2, "rev-vdW-DF2": -0.44, "r²SCAN+rVV10 with spin–orbit coupling": -0.23}}], "agreement_of_the_methods": "HSE06, r²SCAN+rVV10 and rev-vdW-DF2 agree on the sign of the formation energy from the elements, and span 0.57 eV, or 12% of the largest. HSE06, screened hybrid, r²SCAN+rVV10 and rev-vdW-DF2 agree on its charge at mid-gap. From the vacuum, the 4 functionals' (+2/+1) levels span 0.23 eV, or 9% of HSE06's gap. From the vacuum, the 4 functionals' (+1/0) levels span 0.13 eV, or 5% of HSE06's gap. From the vacuum, the 4 functionals' (0/-1) levels span 0.32 eV, or 13% of HSE06's gap. From the vacuum, the 4 functionals' (-1/-2) levels span 0.09 eV, or 4% of HSE06's gap.", "states": [{"charge": 2, "method": "HSE06", "net_spin_μB": 1, "structure": "One Co lies 0.15 Å sideways from a site of Mo, with 6 S at 2.23 (×2) and 2.28 (×4) Å and 6 Mo at 2.98 (×2), 3.07 (×2) and 3.26 (×2) Å.", "largest_moments_μB": ["Mo 0.36", "Mo 0.36", "Co 0.10"], "Bader_charges_e": ["Co +0.55"], "one_electron_levels_in_the_gap_eV": {"HSE06": ["0.01: up, filled, 65% on Mo, 32% on S", "1.00: up, empty, 53% on Mo, 35% on S, 12% on Co", "1.18: up, empty, 44% on Mo, 40% on S, 17% on Co", "1.57: up, empty, 60% on S, 35% on Co, 5% on Mo", "1.83: up, empty, 54% on S, 40% on Co, 6% on Mo", "2.29: up, empty, 66% on Mo, 33% on S", "2.35: up, empty, 52% on Mo, 48% on S", "1.02: down, empty, 53% on Mo, 34% on S, 13% on Co", "1.10: down, empty, 60% on Mo, 33% on S, 7% on Co", "1.26: down, empty, 42% on Mo, 40% on S, 18% on Co", "1.65: down, empty, 60% on S, 34% on Co, 5% on Mo", "1.88: down, empty, 54% on S, 40% on Co, 7% on Mo"], "r²SCAN+rVV10 with spin–orbit coupling": ["0.06: filled", "0.53 (×2): empty", "0.65 (×2): empty", "0.73 (×2): empty", "0.85: empty", "0.94: empty", "1.00: empty", "1.75: empty", "1.79 (×2): empty", "1.85: empty"]}, "charge_correction_eV": 3.11, "nearest_atoms": ["Co 0.00 0.00 0.00", "S -0.16 1.72 1.48", "S -0.16 1.72 -1.48", "S -1.57 -0.72 1.48", "S -1.57 -0.72 -1.48", "S 1.41 -0.82 1.52", "S 1.41 -0.82 -1.52", "Mo 1.44 -2.61 0.00", "Mo 2.98 0.05 0.00", "Mo 1.40 2.73 0.00", "Mo -1.66 -2.58 0.00", "Mo -1.73 2.77 0.00", "Mo -3.26 0.12 0.00"], "next_states_found": [{"higher_by_eV": {"HSE06": 0.03}, "net_spin_μB": 1, "structure": "One Co lies 0.05 Å along the normal and 0.12 Å sideways from a site of Mo, with 6 S at 2.25 (×2), 2.27 (×2), 2.37 and 2.57 Å and 6 Mo at 2.99 (×2), 3.08 (×2) and 3.21 (×2) Å."}]}, {"charge": 1, "method": "HSE06", "net_spin_μB": 2, "structure": "One Co lies on a site of Mo, with 6 S at 2.39 Å and 6 Mo at 3.09 Å.", "largest_moments_μB": ["Co 2.22", "Mo -0.17", "Mo -0.16", "Mo -0.15", "Mo -0.13", "Mo -0.12", "Mo -0.11"], "Bader_charges_e": ["Co +0.79"], "one_electron_levels_in_the_gap_eV": {"HSE06": ["0.05 (×2): up, filled, 80% on S, 13% on Co, 7% on Mo", "1.09 (×2): up, empty, 55% on Mo, 40% on S, 6% on Co", "1.34: up, empty, 60% on Mo, 35% on S, 6% on Co", "1.39: down, empty, 50% on Mo, 31% on S, 19% on Co", "1.58: down, empty, 36% on Mo, 36% on S, 28% on Co", "2.06: down, empty, 44% on Co, 30% on S, 26% on Mo"], "r²SCAN+rVV10 with spin–orbit coupling": ["0.14: filled", "0.27: filled", "0.74: empty", "0.88 (×2): empty", "0.94: empty", "1.12 (×2): empty", "1.38: empty", "1.64: empty"]}, "charge_correction_eV": 0.76, "nearest_atoms": ["Co 0.00 0.00 0.00", "S -1.56 -0.90 1.56", "S -1.56 -0.90 -1.56", "S 1.56 -0.91 1.56", "S 1.56 -0.91 -1.56", "S 0.00 1.81 1.56", "S 0.00 1.81 -1.56", "Mo 3.09 -0.03 0.00", "Mo -3.09 -0.03 0.00", "Mo 1.52 2.69 0.00", "Mo -1.56 -2.68 0.00", "Mo -1.53 2.69 0.00", "Mo 1.56 -2.68 0.00"], "next_states_found": [{"higher_by_eV": {"HSE06": 0.07}, "net_spin_μB": 2, "structure": "One Co lies 0.20 Å sideways from a site of Mo, with 6 S at 2.24 (×2), 2.26 (×2) and 2.48 (×2) Å and 6 Mo at 2.92, 2.99 (×2), 3.17, 3.22 and 3.33 Å."}, {"higher_by_eV": {"HSE06": 0.12}, "net_spin_μB": 2, "structure": "One Co lies 0.14 Å sideways from a site of Mo, with 6 S at 2.24 (×4) and 2.28 (×2) Å and 6 Mo at 2.97 (×2), 3.15 (×2) and 3.22 (×2) Å."}]}, {"charge": 0, "method": "HSE06", "net_spin_μB": 3, "structure": "One Co lies 0.10 Å sideways from a site of Mo, with 6 S at 2.36 (×2) and 2.39 (×4) Å and 6 Mo at 3.01, 3.04, 3.06, 3.09 and 3.20 (×2) Å.", "largest_moments_μB": ["Co 2.32", "Mo 0.26", "Mo 0.24", "Mo -0.19", "Mo -0.19", "Mo -0.15", "S 0.14"], "Bader_charges_e": ["Co +0.83"], "one_electron_levels_in_the_gap_eV": {"HSE06": ["0.24 (×2): up, filled, 80% on S, 13% on Co, 7% on Mo", "0.48: up, filled, 56% on Mo, 39% on S, 5% on Co", "1.35: up, empty, 53% on Mo, 41% on S, 6% on Co", "1.45: up, empty, 58% on Mo, 36% on S, 6% on Co", "1.71: down, empty, 53% on Mo, 31% on S, 16% on Co", "1.92: down, empty, 35% on Mo, 34% on S, 31% on Co", "2.36: down, empty, 36% on S, 33% on Co, 31% on Mo"], "r²SCAN+rVV10 with spin–orbit coupling": ["0.38: filled", "0.48: filled", "0.52: filled", "1.05: empty", "1.19: empty", "1.25: empty", "1.34: empty", "1.43: empty", "1.73: empty"]}, "nearest_atoms": ["Co 0.00 0.00 0.00", "S -1.53 -1.00 1.55", "S -1.53 -1.00 -1.55", "S -0.02 1.76 1.58", "S -0.02 1.76 -1.58", "S 1.52 -1.00 -1.55", "S 1.52 -1.01 1.55", "Mo 1.50 2.61 0.00", "Mo -1.55 2.61 0.00", "Mo 3.06 -0.14 0.00", "Mo -3.09 -0.12 0.00", "Mo -1.55 -2.80 0.00", "Mo 1.52 -2.81 0.00"], "next_states_found": [{"higher_by_eV": {"HSE06": 0.11}, "net_spin_μB": 3, "structure": "One Co lies 0.22 Å sideways from a site of Mo, with 6 S at 2.24 (×4) and 2.49 (×2) Å and 6 Mo at 2.91 (×2), 3.13 (×2) and 3.29 (×2) Å."}, {"higher_by_eV": {"HSE06": 0.2}, "net_spin_μB": 1, "structure": "One Co lies 0.16 Å sideways from a site of Mo, with 6 S at 2.32 (×2) and 2.42 (×4) Å and 6 Mo at 2.97 (×2), 3.08 (×2) and 3.28 (×2) Å. Its moments are opposed (a broken-symmetry state), so this isn't a true gap between multiplets."}]}, {"charge": -1, "method": "HSE06", "net_spin_μB": 4, "structure": "One Co lies 0.09 Å sideways from a site of Mo, with 6 S at 2.37 (×4) and 2.39 (×2) Å and 6 Mo at 3.02 (×2), 3.14 (×2) and 3.16 (×2) Å.", "largest_moments_μB": ["Co 2.44", "Mo 0.26", "Mo 0.26", "S 0.21", "S 0.21", "Mo -0.14", "Mo -0.14"], "Bader_charges_e": ["Co +0.88"], "one_electron_levels_in_the_gap_eV": {"HSE06": ["0.40 (×2): up, filled, 80% on S, 14% on Co, 7% on Mo", "0.68: up, filled, 54% on Mo, 42% on S, 5% on Co", "0.75: up, filled, 57% on Mo, 38% on S, 6% on Co", "1.59: up, empty, 54% on Mo, 39% on S, 6% on Co", "0.28: down, filled, 56% on Mo, 26% on S, 18% on Co", "1.96: down, empty, 53% on Mo, 30% on S, 17% on Co", "2.18: down, empty, 39% on S, 35% on Mo, 26% on Co"], "r²SCAN+rVV10 with spin–orbit coupling": ["0.13: filled", "0.64: filled", "0.68: filled", "0.71: filled", "0.79: filled", "1.12: empty", "1.56: empty", "1.70: empty", "1.77: empty"]}, "charge_correction_eV": 0.81, "nearest_atoms": ["Co 0.00 0.00 0.00", "S 1.58 -0.91 1.55", "S 1.58 -0.91 -1.55", "S 0.09 1.78 1.56", "S 0.09 1.78 -1.56", "S -1.50 -0.97 1.56", "S -1.50 -0.97 -1.56", "Mo -1.41 2.66 0.00", "Mo -3.01 -0.11 0.00", "Mo 1.60 -2.72 0.00", "Mo 3.16 -0.03 0.00", "Mo 1.66 2.67 0.00", "Mo -1.48 -2.77 0.00"], "next_states_found": [{"higher_by_eV": {"HSE06": 0.18}, "net_spin_μB": 4, "structure": "One Co lies 0.12 Å sideways from a site of Mo, with 6 S at 2.25 (×4) and 2.47 (×2) Å and 6 Mo at 3.02 (×2), 3.10 (×2) and 3.23 (×2) Å."}, {"higher_by_eV": {"HSE06": 0.37}, "net_spin_μB": 2, "structure": "One Co lies 0.15 Å sideways from a site of Mo, with 6 S at 2.24 (×2), 2.27 (×2) and 2.49 (×2) Å and 6 Mo at 2.98, 3.02, 3.06, 3.15, 3.23 and 3.29 Å. Its moments are opposed (a broken-symmetry state), so this isn't a true gap between multiplets."}]}, {"charge": -2, "method": "HSE06", "net_spin_μB": 5, "structure": "One Co lies on a site of Mo, with 6 S at 2.38 Å and 6 Mo at 3.11 Å.", "largest_moments_μB": ["Co 2.57", "Mo 0.19", "Mo 0.19", "S 0.19", "S 0.19", "S 0.18", "S 0.18"], "Bader_charges_e": ["Co +0.93"], "one_electron_levels_in_the_gap_eV": {"HSE06": ["0.59 (×2): up, filled, 80% on S, 14% on Co, 7% on Mo", "0.93 (×2): up, filled, 51% on Mo, 44% on S, 5% on Co", "0.98: up, filled, 60% on Mo, 34% on S, 6% on Co", "0.28: down, filled, 52% on Mo, 25% on S, 23% on Co", "0.36: down, filled, 51% on Mo, 26% on S, 23% on Co", "2.21: down, empty, 54% on Mo, 29% on S, 17% on Co"], "r²SCAN+rVV10 with spin–orbit coupling": ["0.04: filled", "0.17: filled", "0.29: filled", "0.83 (×2): filled", "0.94: filled", "0.98 (×2): filled", "1.81: empty"]}, "charge_correction_eV": 3.23, "nearest_atoms": ["Co 0.00 0.00 0.00", "S 1.55 -0.90 1.56", "S 1.55 -0.90 -1.56", "S -1.55 -0.90 1.56", "S -1.55 -0.90 -1.56", "S 0.00 1.79 1.56", "S 0.00 1.79 -1.56", "Mo -3.11 -0.01 0.00", "Mo -1.56 -2.69 0.00", "Mo -1.55 2.70 0.00", "Mo 1.56 -2.69 0.00", "Mo 3.11 -0.01 0.00", "Mo 1.55 2.70 0.00"]}], "lowest_neutral_shapes_of_the_search": [{"method": "r²SCAN+rVV10, roughly, in the small cell", "above_the_lowest_eV": 0.0, "net_spin_μB": 3, "structure": "One Co lies 0.23 Å sideways from a site of Mo, with 6 S at 2.25 (×4), 2.48 and 2.50 Å and 6 Mo at 2.91 (×2), 3.15 (×2) and 3.31 (×2) Å."}, {"method": "r²SCAN+rVV10, roughly, in the small cell", "above_the_lowest_eV": 0.14, "net_spin_μB": 1, "structure": "One Co lies 0.27 Å along the normal and 0.39 Å sideways from a site of Mo, with 5 S at 2.16, 2.20 (×2), 2.26 and 2.28 Å and 4 Mo at 2.78, 2.86, 3.00 and 3.27 Å. From it, that site's other neighbours are 1 S at 3.21 Å."}], "run_times": ["r²SCAN+rVV10 single point in our DFT code (48 atoms): 12 s on 4 vCPUs (AMD EPYC).", "r²SCAN+rVV10 rough relaxations of the search, up to eight in turn, in our DFT code, 22 runs (48 atoms): 49 to 1,054 s each on 4 vCPUs (AMD EPYC 9755).", "relaxations with a learned potential, and not DFT (48 atoms): 3 s on one shared H100.", "r²SCAN+rVV10 single point in our DFT code, 7 runs (108 atoms): 80 to 149 s each on 16 vCPUs (AMD EPYC, AMD EPYC 9755, Intel Xeon, Intel Xeon 6975P-C).", "r²SCAN+rVV10 relaxation in our DFT code, 18 runs (108 atoms): 99 to 349 s each on 16 vCPUs (AMD EPYC 9755, Intel Xeon 6975P-C, Intel Xeon Platinum 8488C).", "HSE06 single point in our DFT code (108 atoms): 11 s on one H200.", "HSE06 relaxation in our DFT code, 19 runs (108 atoms): 13 to 36 s each on one H100.", "HSE06 search for a lower electronic state in our DFT code, 9 runs (108 atoms): 40 to 76 s each on one H100.", "r²SCAN+rVV10 search for a lower electronic state in our DFT code, 9 runs (108 atoms): 387 to 731 s each on 16 vCPUs (AMD EPYC 9755, Intel Xeon 6975P-C).", "screened hybrid single point in our DFT code (108 atoms): 1,983 s on 16 vCPUs (Intel Xeon).", "screened hybrid single point with a search for a lower electronic state in our DFT code, 5 runs (108 atoms): 87 to 108 s each on one H100.", "rev-vdW-DF2 single point in our DFT code (108 atoms): 20 s on 16 vCPUs (AMD EPYC).", "rev-vdW-DF2 relaxation with a search for a lower electronic state in our DFT code, 5 runs (108 atoms): 191 to 348 s each on 16 vCPUs (AMD EPYC 9755).", "r²SCAN+rVV10 spin–orbit single point in our DFT code (108 atoms): 14 s on one H100.", "r²SCAN+rVV10 spin–orbit single point with a search for a lower electronic state in our DFT code, 5 runs (108 atoms): 36 to 77 s each on one H100."]}